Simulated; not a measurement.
{"material": "P6/mmm TaB₂(10-11) on R-3m PdCoO₂(01-12)", "family": "joints between two conductors", "design": {"substrate": "PdCoO2", "film": "TaB2", "fit": 1}, "method": "One abrupt interface between two stoichiometric slabs in vacuum, at 0 K, with the film strained to the substrate. Indices are on the axes of each space group's standard setting. Each crystal was relaxed beforehand in r²SCAN+rVV10 in VASP. The learned potential PET-MAD ranked its faces and endings, and with D3 chose the arrangement, and but for magnetic metals and some other magnets set the film's thinning and inner displacements and each slab's far face, which DFT holds as they are. r²SCAN+rVV10 in our DFT code (PAW, 480 eV, dipole correction) relaxed up to 6 Å on each side of the interface, and the same atoms of each slab alone, for up to three pairs of endings. The values are those of the pair with the highest work of separation less the cost of its two cuts, which is the potential's less what the bare slabs gain in DFT.", "check_against_measurements": {"summary": "The works were compared with published values for 30 pairs. The 6 pairs of solid elements, whose values rest on estimated surface energies, were 0.27 J/m² off (root mean square), but the 24 of a metal on a carbide, nitride or boride, mostly measured as liquid drops and then raised by 28% (the median by which the solid metals' calculated surface energies exceed their liquids' measured surface tensions), were 1.3 J/m² too high on average, and their differences hardly beat predicting none (1.15 against 1.26 J/m²). The work functions of 41 faces, nearly all of elements, were 0.31 eV off, and 0.11 eV too low on average. Works between other compounds, and the distance, are unchecked. About a fifth of the library was added after this comparison: most of its magnets, ordered alloys and semimetals, every crystal of over 24 atoms, and those with Pr, Nd or a noble gas.", "properties": {"work of separation": {"bar": "missed, with an error in a change of 1.18 J/m², against a bar of 0.45 and 1.44 for predicting no change", "least_change_taken_as_resolved": "1.45 J/m²"}, "contact potential": {"bar": "missed, with an error in a change of 0.41 eV, against a bar of 0.30 and 0.82 for predicting no change", "least_change_taken_as_resolved": "0.45 eV"}}}, "warnings": ["Nothing tests how far the two crystals would react in time, or whether this interface could be grown. Other faces, endings or oxygen contents can give very different values."], "substrate": {"formula": "PdCoO2", "space_group": "R-3m", "lattice_lengths_A": [2.817, 2.817, 17.74], "face": "(01-12)", "cells_in_the_ending": 1, "outer_planes_before_relaxing": "O, PdCo at 0.5 Å, O at 1.1 Å, O at 2.4 Å", "on_the_relaxed_bare_face": "each element's outermost atom lies at a depth of 0.0 Å for O, 0.5 Å for Co and 0.6 Å for Pd", "bare_work_function_eV": 5.07}, "film": {"formula": "TaB2", "space_group": "P6/mmm", "lattice_lengths_A": [3.082, 3.082, 3.31], "face": "(10-11)", "cells_in_the_ending": 1, "outer_planes_before_relaxing": "B, Ta at 0.3 Å, B at 0.7 Å, B at 2.1 Å", "on_the_relaxed_bare_face": "each element's outermost atom lies at a depth of 0.0 Å for B and 0.4 Å for Ta", "note": "The lattice lengths are the unstrained crystal's, and the bare levels the strained film's.", "bare_work_function_eV": 4.49}, "fit": "4 cells of TaB₂(10-11) on 3 of PdCoO₂(01-12), with [1-210] along [01-1-1], in 51.8 Å² and 132 atoms; the film is strained by −0.5% and −0.6% in the plane and +0.4% along its normal", "values": {"work_of_separation_J_per_m2": 2.14, "shortest_distance_across_A": 1.48, "contact_potential_eV": -0.58}, "standard_errors": {}, "definitions": {"work_of_separation_J_per_m2": "The energy to part the interface into two relaxed slabs, with the film still strained.", "shortest_distance_across_A": "The shortest distance between an atom of the substrate and one of the film.", "contact_potential_eV": "The film's work function less the substrate's, on the bare faces that join."}, "search": ["the learned potential PET-MAD, with D3's dispersion, relaxed 32 placings, and has a work of separation of 2.45 J/m² for this one", "PdCoO₂ ends, before relaxing and in one cell of its face, in O, PdCo at 0.5 Å, O at 1.1 Å, O at 2.4 Å", "TaB₂ ends, before relaxing and in one cell of its face, in B, Ta at 0.3 Å, B at 0.7 Å, B at 2.1 Å"], "other_endings": [], "bonding": "shortest distance across 1.48 Å (B–O, the film's atom first); contacts within 1.17 times their covalent radii and 0.7 Å of both atoms' shortest: B–O 1.9 per nm² at 1.48 Å, Ta–O 3.9 per nm² at 2.08–2.26 Å, B–Co 1.9 per nm² at 2.13 Å, B–Pd 1.9 per nm² at 2.40 Å, Ta–Co 3.9 per nm² at 2.65–3.13 Å, Ta–Pd 3.9 per nm² at 2.70–2.92 Å", "structure": {"cell_A": [[0.0, 6.133, 0.0], [-8.451, 0.0, 0.0], [0.0, 0.0, 38.4]], "symbols": "O Co Pd O O Co Pd O O Co Pd O O Co Pd O O Co Pd O O Co Pd O O Co Pd O O Co Pd O O Co Pd O O Co Pd O O Co Pd O O Co Pd O O Co Pd O O Co Pd O O Co Pd O B Ta B B Ta B B Ta B B Ta B B Ta B B Ta B B Ta B B Ta B B Ta B B Ta B B Ta B B Ta B B Ta B B Ta B B Ta B B Ta B B Ta B B Ta B B Ta B B Ta B B Ta B B Ta B B Ta B B Ta B", "substrate_atoms": 60, "positions_from_the_learned_potential_A": [[-4.23, 2.37, 7.67], [-5.63, 3.41, 8.21], [-4.22, 0.48, 8.24], [-4.22, 4.63, 8.65], [-5.63, 3.05, 10.01], [-4.23, 4.19, 10.51], [-5.63, 1.12, 10.54], [-5.63, 5.32, 11.05], [-4.22, 3.7, 12.35], [-5.63, 4.84, 12.88], [-4.23, 1.77, 12.88], [-4.22, 5.98, 13.39], [-5.63, 4.36, 14.7], [-4.22, 5.51, 15.21], [-5.63, 2.43, 15.21], [-5.64, 0.51, 15.71], [-4.2, 5.03, 17.01], [-5.61, 6.08, 17.57], [-4.25, 3.18, 17.63], [-4.28, 1.15, 18.15], [-1.41, 2.37, 7.67], [-2.82, 3.41, 8.21], [-1.41, 0.48, 8.24], [-1.41, 4.63, 8.65], [-2.82, 3.05, 10.01], [-1.41, 4.19, 10.51], [-2.82, 1.12, 10.54], [-2.82, 5.32, 11.05], [-1.41, 3.7, 12.35], [-2.82, 4.84, 12.88], [-1.41, 1.77, 12.88], [-1.41, 5.98, 13.42], [-2.81, 4.37, 14.71], [-1.4, 5.51, 15.25], [-2.81, 2.45, 15.25], [-2.82, 0.52, 15.77], [-1.39, 5.04, 17.11], [-2.82, 6.12, 17.62], [-1.4, 3.1, 17.67], [-1.48, 1.14, 18.11], [-7.04, 2.37, 7.67], [-8.45, 3.41, 8.21], [-7.04, 0.48, 8.24], [-7.04, 4.63, 8.65], [-8.45, 3.05, 10.01], [-7.04, 4.19, 10.51], [-8.45, 1.12, 10.54], [-8.45, 5.32, 11.05], [-7.04, 3.7, 12.35], [0.0, 4.84, 12.88], [-7.04, 1.77, 12.88], [-7.04, 5.98, 13.41], [-0.01, 4.36, 14.71], [-7.05, 5.5, 15.24], [-0.01, 2.42, 15.22], [-8.44, 0.51, 15.78], [-7.06, 4.99, 17.08], [-8.44, 0.01, 17.7], [-7.05, 3.01, 17.56], [-6.91, 1.03, 18.23], [-3.92, 1.3, 30.73], [-2.15, 5.89, 30.32], [-4.57, 5.89, 30.48], [-5.66, 5.9, 28.68], [-3.86, 1.29, 28.33], [-6.25, 1.3, 28.0], [-3.17, 5.89, 26.61], [-5.56, 5.89, 26.26], [-3.72, 1.29, 25.92], [-4.83, 1.29, 24.53], [-3.0, 5.89, 24.18], [-5.39, 5.89, 23.83], [-2.29, 1.29, 22.46], [-4.68, 1.29, 22.11], [-2.86, 5.9, 21.76], [-3.98, 5.87, 20.31], [-2.1, 1.27, 20.06], [-4.45, 1.27, 19.59], [-8.14, 2.83, 30.73], [-6.37, 1.3, 30.32], [-0.35, 1.29, 30.48], [-1.44, 1.3, 28.68], [-8.08, 2.83, 28.33], [-2.03, 2.83, 28.0], [-7.39, 1.3, 26.61], [-1.33, 1.29, 26.26], [-7.95, 2.83, 25.92], [-0.61, 2.83, 24.53], [-7.22, 1.29, 24.19], [-1.17, 1.29, 23.84], [-6.51, 2.83, 22.46], [-0.46, 2.84, 22.13], [-7.08, 1.31, 21.77], [-8.24, 1.33, 20.39], [-6.37, 2.84, 20.1], [-0.27, 2.88, 19.66], [-3.92, 4.36, 30.73], [-2.15, 2.83, 30.32], [-4.57, 2.83, 30.48], [-5.66, 2.83, 28.68], [-3.86, 4.36, 28.33], [-6.25, 4.36, 28.0], [-3.17, 2.83, 26.61], [-5.56, 2.83, 26.26], [-3.72, 4.36, 25.92], [-4.83, 4.36, 24.53], [-2.99, 2.83, 24.18], [-5.39, 2.83, 23.84], [-2.29, 4.36, 22.44], [-4.68, 4.35, 22.1], [-2.85, 2.82, 21.75], [-3.96, 2.81, 20.28], [-2.17, 4.37, 20.09], [-4.57, 4.35, 19.67], [-8.14, 5.9, 30.73], [-6.37, 4.36, 30.32], [-0.35, 4.36, 30.48], [-1.44, 4.36, 28.68], [-8.08, 5.89, 28.33], [-2.03, 5.89, 28.0], [-7.39, 4.36, 26.61], [-1.33, 4.36, 26.26], [-7.95, 5.89, 25.92], [-0.61, 5.89, 24.53], [-7.22, 4.36, 24.19], [-1.17, 4.36, 23.84], [-6.51, 5.9, 22.44], [-0.46, 5.9, 22.12], [-7.07, 4.36, 21.76], [-8.18, 4.36, 20.32], [-6.41, 5.94, 20.04], [-0.29, 5.87, 19.76]], "relaxed_positions_A": [[-4.23, 2.37, 7.67], [-5.63, 3.41, 8.21], [-4.22, 0.48, 8.24], [-4.22, 4.63, 8.65], [-5.63, 3.05, 10.01], [-4.23, 4.19, 10.51], [-5.63, 1.12, 10.54], [-5.63, 5.32, 11.05], [-4.22, 3.7, 12.35], [-5.63, 4.84, 12.88], [-4.23, 1.77, 12.88], [-4.23, 5.98, 13.38], [-5.64, 4.33, 14.69], [-4.23, 5.49, 15.2], [-5.65, 2.39, 15.19], [-5.66, 0.48, 15.73], [-4.2, 4.96, 16.97], [-5.62, 6.0, 17.56], [-4.26, 3.06, 17.45], [-4.3, 1.12, 18.07], [-1.41, 2.37, 7.67], [-2.82, 3.41, 8.21], [-1.41, 0.48, 8.24], [-1.41, 4.63, 8.65], [-2.82, 3.05, 10.01], [-1.41, 4.19, 10.51], [-2.82, 1.12, 10.54], [-2.82, 5.32, 11.05], [-1.41, 3.7, 12.35], [-2.82, 4.84, 12.88], [-1.41, 1.77, 12.88], [-1.41, 5.98, 13.41], [-2.82, 4.35, 14.69], [-1.41, 5.48, 15.25], [-2.81, 2.42, 15.22], [-2.82, 0.5, 15.76], [-1.41, 5.0, 17.1], [-2.84, 6.08, 17.6], [-1.44, 3.07, 17.63], [-1.52, 1.14, 18.11], [-7.04, 2.37, 7.67], [-8.45, 3.41, 8.21], [-7.04, 0.48, 8.24], [-7.04, 4.63, 8.65], [-8.45, 3.05, 10.01], [-7.04, 4.19, 10.51], [-8.45, 1.12, 10.54], [-8.45, 5.32, 11.05], [-7.04, 3.7, 12.35], [0.0, 4.84, 12.88], [-7.04, 1.77, 12.88], [-7.05, 5.98, 13.41], [-0.01, 4.33, 14.7], [-7.06, 5.46, 15.24], [-0.02, 2.39, 15.21], [-8.45, 0.48, 15.78], [-7.09, 4.91, 17.08], [-8.46, -0.02, 17.7], [-7.04, 2.92, 17.57], [-6.92, 0.96, 18.2], [-3.86, 1.34, 30.8], [-2.09, 5.94, 30.38], [-4.51, 5.94, 30.55], [-5.6, 5.94, 28.74], [-3.79, 1.34, 28.39], [-6.19, 1.34, 28.07], [-3.11, 5.94, 26.67], [-5.5, 5.94, 26.33], [-3.66, 1.34, 25.98], [-4.77, 1.34, 24.59], [-2.94, 5.93, 24.26], [-5.34, 5.94, 23.89], [-2.28, 1.34, 22.52], [-4.65, 1.34, 22.24], [-2.83, 5.95, 21.79], [-3.94, 5.94, 20.3], [-2.07, 1.32, 20.11], [-4.42, 1.31, 19.53], [-8.08, 2.88, 30.8], [-6.31, 1.34, 30.38], [-0.28, 1.34, 30.55], [-1.38, 1.34, 28.74], [-8.02, 2.88, 28.39], [-1.96, 2.88, 28.07], [-7.33, 1.34, 26.67], [-1.27, 1.34, 26.33], [-7.89, 2.88, 25.98], [-0.55, 2.88, 24.59], [-7.17, 1.34, 24.25], [-1.11, 1.34, 23.89], [-6.48, 2.88, 22.52], [-0.43, 2.87, 22.19], [-7.04, 1.36, 21.8], [-8.2, 1.37, 20.41], [-6.33, 2.9, 20.17], [-0.23, 2.91, 19.69], [-3.86, 4.41, 30.8], [-2.09, 2.88, 30.38], [-4.51, 2.88, 30.55], [-5.6, 2.88, 28.74], [-3.79, 4.41, 28.39], [-6.19, 4.41, 28.07], [-3.11, 2.88, 26.67], [-5.5, 2.88, 26.33], [-3.66, 4.41, 25.98], [-4.77, 4.41, 24.59], [-2.94, 2.89, 24.25], [-5.34, 2.88, 23.9], [-2.26, 4.4, 22.48], [-4.64, 4.42, 22.16], [-2.83, 2.86, 21.77], [-3.94, 2.86, 20.2], [-2.13, 4.39, 20.14], [-4.56, 4.42, 19.72], [-8.08, 5.94, 30.8], [-6.31, 4.41, 30.38], [-0.28, 4.41, 30.55], [-1.38, 4.41, 28.74], [-8.02, 5.94, 28.39], [-1.96, 5.94, 28.07], [-7.33, 4.41, 26.67], [-1.27, 4.41, 26.33], [-7.89, 5.94, 25.98], [-0.55, 5.94, 24.59], [-7.18, 4.41, 24.26], [-1.11, 4.41, 23.89], [-6.48, 5.95, 22.49], [-0.44, 5.94, 22.17], [-7.03, 4.42, 21.81], [-8.15, 4.41, 20.32], [-6.36, 6.01, 20.1], [-0.27, 5.91, 19.8]], "largest_force_eV_per_A": 0.072}, "run_times": ["structure search with the learned potential PET-MAD and D3 (132 atoms): 207 s on 16 vCPUs (AMD EPYC).", "r²SCAN+rVV10 relaxation of a slab in our DFT code, 3 runs (60 to 132 atoms): 66 to 391 s each on 16 vCPUs (Intel Xeon).", "r²SCAN+rVV10 single point of a slab in our DFT code, 3 runs (60 to 132 atoms): 59 to 246 s each on 16 vCPUs (Intel Xeon)."]}